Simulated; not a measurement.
{"formula": "CuGaTeS", "space_group": "Cc", "property": "point defect", "of": {"defect": "Ga vacancy"}, "method": {"name": "HSE06 supercell at one k-point, with the atoms held where r²SCAN left them after a search in PBEsol, and corrected for its size", "program": "VASP 6.6.1, with our DFT code for the band gap and the permittivities, and pydefect 0.10.1 for the correction"}, "notes": ["Charges from +1 to −3 were calculated, in a supercell of 48 atoms whose images lie 10.6 Å apart. There, at one mean-value k-point, away from Γ, VASP relaxed 33 defect structures with PBEsol, and then, with r²SCAN, the best at each charge that the defect held. A relaxation stops, often at its first step in the second functional, once it is predicted to gain under 4 meV more in the first or 8 meV in the second, and that gain is counted. One that runs out of steps may have up to 50 meV left. The size correction (after Kumagai and Oba) uses a static permittivity of 11.8 to 12.9 by axis.", "At a charge of −1 or above, the vacancy's holes can bond the anions around it in many ways. So further starting structures brought those anions together, or moved one towards the empty site. The most promising new structures, if any, were also relaxed in r²SCAN, and count where it finds them clearly lower. A still lower one isn't ruled out.", "Each charge's spin was chosen at a k-point that splits degenerate levels, and in PBEsol unless another came close there, so a higher one may be the true one. Only the nearest neighbours are listed, so longer bonds may be left out.", "The remaining notes are on the crystal's structure and ground state.", "r²SCAN puts Cu's and Ag's filled d levels too high, so such a compound's gap is typically 0.6 to 1.1 eV too narrow, and can close."], "caution": "Some of these results are doubtful; see the notes after them.", "structure": {"cell": {"a": 8.021, "b": 8.025, "c": 6.854, "beta": 124.91}, "sites": [["Cu", "4a", 0, 0.1517, 0], ["Ga", "4a", 0.0433, 0.3916, 0.4996], ["Te", "4a", 0.1456, 0.1189, 0.7502], ["S", "4a", 0.1524, 0.3752, 0.2495]], "relaxed_in": "r²SCAN", "starting_structure": "a calculated one from the Open Quantum Materials Database"}, "values": {"host_band_gap_eV": 1.62, "stable_charges": [0, -1, -2, -3], "further_charges_may_be_stable": true, "transition_levels": [{"charges": "0/-1", "above_valence_band_eV": null, "below_conduction_band_eV": null}, {"charges": "-1/-2", "above_valence_band_eV": 0.6, "below_conduction_band_eV": 1.03}, {"charges": "-2/-3", "above_valence_band_eV": 1.13, "below_conduction_band_eV": 0.49}]}, "ground_state": {"method": "r²SCAN", "program": "our DFT code", "energy_above_hull_meV_per_atom": 40, "magnetic_order": "none"}, "notes_on_the_results": {"notes": ["VASP then ran HSE06 on five of the defect's structures and on the perfect cell, with the atoms held. Those are the states that were stable in r²SCAN or might become so, and the hybrid hasn't tested any other charge. The valence-band top is the perfect cell's highest level, moved by r²SCAN's step from its k-point to the true top, and the gap of 1.6 eV is HSE06's by our DFT code. These values leave out spin–orbit coupling, which narrows the ground state's gap by 0.03 eV.", "A carrier is widely spread in the hybrid. In so small a cell its exchange with itself and the size correction then make its level too deep, so that isn't settled. In our tests such acceptors came out 0.15 to 0.35 eV deeper than measured.", "A charge of +1 isn't counted, since its last carriers may belong to the host, and stay near the defect only in so small a cell. But it may be a real state of the defect.", "As the Fermi level rises through the gap, the defect's charge seems to go from +1 to 0, then −1, then −2, then −3. (+1/0) isn't settled, and came out 0.10 eV above the valence-band top and 1.52 eV below the conduction-band bottom. (0/−1) isn't settled, and came out 0.20 eV above the valence-band top and 1.42 eV below the conduction-band bottom. (−1/−2) lies 0.60 eV above the valence-band top and 1.03 eV below the conduction-band bottom. (−2/−3) lies 1.13 eV above the valence-band top and 0.49 eV below the conduction-band bottom.", "Counting from the valence-band top, the study from r²SCAN's energies, in the same gap, has (+1/−1) unsettled at 0.22 eV; (−1/−2) at 0.34 eV; (−2/−3) at 1.32 eV. Not all of that study's levels are settled.", "At a charge of −3, its 2 nearest S (at first 2.34 Å away) move about 0.05 Å outwards, and its 2 nearest Te (at first 2.61 Å away) move about 0.2 Å inwards. At a charge of −2, with one unpaired electron, its 2 nearest S (at first 2.34 Å away) move by under 0.05 Å on average, and its 2 nearest Te (at first 2.61 Å away) move about 0.2 Å inwards. At a charge of −1, with two unpaired electrons and 37% of the atoms' spin on two Te and one S, its 2 nearest S (at first 2.34 Å away) move about 0.05 Å outwards, and its 2 nearest Te (at first 2.61 Å away) move about 0.2 Å inwards. At a charge of 0, with one unpaired electron and 43% of the atoms' spin on three Te, one S and one Cu, its 2 nearest S (at first 2.34 Å away) move about 0.05 Å outwards, and its 2 nearest Te (at first 2.61 Å away) move about 0.2 Å inwards. At a charge of +1, one Te atom nearby moves 1.6 Å towards the site, and then has 1 S at 2.63 Å, 1 Ga at 2.83 Å and 1 Te at 2.93 Å.", "At a charge of 0 and −1 a carrier has a wide orbital, which in so small a cell gains up to 0.12 eV too much by exchange with itself, so it may be bound that much less."], "on_the_method": {"known_error": "This sort of defect wasn't checked systematically, but donors' levels deeper than 0.1 eV were 0.3 eV from measured ones on average, and anion vacancies' 0.5 eV."}}, "run_times": {"this_property": ["Our DFT code, r²SCAN single point (8 atoms, 60 k-points): 13 s on 4 vCPUs (AMD EPYC).", "Our DFT code, HSE06 single point with band energies (8 atoms, 80 k-points, bands at 4 k-points): 2.7 min on 16 vCPUs (AMD EPYC).", "Our DFT code, r²SCAN single point with band energies (8 atoms, 5×5×5 k-mesh, bands at 4 k-points): 18 s on 4 vCPUs (AMD EPYC).", "Our DFT code, r²SCAN DFPT Γ-point phonons, permittivity and Born charges with their ground state (8 atoms, 128 k-points, further k-points of its own for the field's response): 3.0 min on 16 vCPUs (AMD EPYC).", "pydefect, finite-size charge corrections, 41 runs: 1 to 3 s each on 4 vCPUs, summing to 91 s.", "Its runs, timed or not, include those on the perfect crystal, and the semilocal search for the defect's structures."]}}